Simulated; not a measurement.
{"series": "A molecule breaks one of a surface atom's bonds (the etchant: HF; the surface: Si₀.₅Ge₀.₅(100)-(2×1), with one H on each dimer atom; the site: 2; the bond: to *Ge (a back bond); the atom's end groups: F₂; the atom's bonds to the solid: 2; the earlier steps: 1 × HF)", "what_changes": "the proton's relay", "about": "These values are gathered from the members' own records, and the series may have further members that aren't given here. A pair of members is compared in the methods that have both. The methods disagree on it if two put it in opposite orders, each by more than any stated margin, and it's otherwise too close to tell if one is within that margin. Signs are counted likewise. A percentage is null where the mean size is within the margin. Agreement between methods doesn't show that they're right.", "quantities": [{"quantity": "the barrier from the lowest earlier minimum on the surface to the saddle, in eV", "methods_and_checks": ["Plane-wave PAW DFT on slabs in the DFT code, with no zero-point terms. A learned potential proposed the structures, r²SCAN+rVV10 converged them, and any other method is a single point on those. Where 17 saddles from the same search were set against experiments, mostly for small molecules on silicon and metals, r²SCAN+rVV10's energy from the gas was off by 0.38 eV on average (70% of their mean size), and too low in 16. Against seven measured activation energies of eliminations from silanes, halodisilanes and germanes in the gas, r²SCAN+rVV10 with zero-point terms was off by 0.18 eV on average (8%), and missed our mark on the changes between like reactions (0.28 eV off, or about 100% of their mean size). On those molecules ωB97M-V (7%) and CCSD(T) (5%) met our marks. The highest step of one atom's removal didn't predict the measured activation energies of eight whole etches of Si and SiO₂, and missed our mark. Three of those, all by halogens or their atoms, had a stage for which no path to a stable product was found, and the other five were off by 0.8 eV on average (about 80%). RPBE has no dispersion term, so can put a state that dispersion binds, as it does a large adsorbed molecule, far too high. The methods' agreement is therefore also counted without it. A value “on a cluster” is a hybrid's on the slab, corrected to the named method on a cluster that is cut from it, and so isn't independent of that hybrid's."], "members": [{"member": "H₂O", "note": "Its own record lists a doubt.", "r²SCAN+rVV10": 1.06, "CCSD(T) on a cluster": 1.38, "HSE06-D3(BJ)": 1.27, "rev-vdW-DF2": 1.09, "RPBE": 1.4, "ωB97M-V": 1.31}, {"member": "none", "note": "Its own record lists a doubt.", "r²SCAN+rVV10": 1.42, "CCSD(T) on a cluster": 1.82, "HSE06-D3(BJ)": 1.62, "rev-vdW-DF2": 1.41, "RPBE": 1.5, "ωB97M-V": 1.7}], "agreement": {"margin": 0.03, "all methods but CCSD(T) on a cluster and RPBE": {"on_each_member's_sign": {"agree": 2, "disagree": 0}, "on_each_pair's_order": {"agree": 1, "disagree": 0}}, "all methods": {"on_each_member's_sign": {"agree": 2, "disagree": 0}, "on_each_pair's_order": {"agree": 1, "disagree": 0}}, "HSE06-D3(BJ) against r²SCAN+rVV10": {"on_each_member's_sign": {"agree": 2, "disagree": 0}, "on_each_pair's_order": {"agree": 1, "disagree": 0}, "mean_difference": 0.205, "mean_absolute_difference_as_percent_of_the_mean_size": 16.5, "mean_absolute_difference_in_changes_between_members_as_percent_of_their_mean_size": 2.8}, "rev-vdW-DF2 against r²SCAN+rVV10": {"on_each_member's_sign": {"agree": 2, "disagree": 0}, "on_each_pair's_order": {"agree": 1, "disagree": 0}, "mean_difference": 0.01, "mean_absolute_difference_as_percent_of_the_mean_size": 1.6, "mean_absolute_difference_in_changes_between_members_as_percent_of_their_mean_size": 11.1}, "ωB97M-V against r²SCAN+rVV10": {"on_each_member's_sign": {"agree": 2, "disagree": 0}, "on_each_pair's_order": {"agree": 1, "disagree": 0}, "mean_difference": 0.265, "mean_absolute_difference_as_percent_of_the_mean_size": 21.4, "mean_absolute_difference_in_changes_between_members_as_percent_of_their_mean_size": 8.3}, "CCSD(T) on a cluster against r²SCAN+rVV10": {"on_each_member's_sign": {"agree": 2, "disagree": 0}, "on_each_pair's_order": {"agree": 1, "disagree": 0}, "mean_difference": 0.36, "mean_absolute_difference_as_percent_of_the_mean_size": 29.0, "mean_absolute_difference_in_changes_between_members_as_percent_of_their_mean_size": 22.2}, "RPBE against r²SCAN+rVV10": {"on_each_member's_sign": {"agree": 2, "disagree": 0}, "on_each_pair's_order": {"agree": 1, "disagree": 0}, "mean_difference": 0.21, "mean_absolute_difference_as_percent_of_the_mean_size": 16.9, "mean_absolute_difference_in_changes_between_members_as_percent_of_their_mean_size": 72.2}}}, {"quantity": "the largest rise on the whole way from the reactants to the products, any desorption included, in eV", "methods_and_checks": ["Plane-wave PAW DFT on slabs in the DFT code, with no zero-point terms. A learned potential proposed the structures, r²SCAN+rVV10 converged them, and any other method is a single point on those. Where 17 saddles from the same search were set against experiments, mostly for small molecules on silicon and metals, r²SCAN+rVV10's energy from the gas was off by 0.38 eV on average (70% of their mean size), and too low in 16. Against seven measured activation energies of eliminations from silanes, halodisilanes and germanes in the gas, r²SCAN+rVV10 with zero-point terms was off by 0.18 eV on average (8%), and missed our mark on the changes between like reactions (0.28 eV off, or about 100% of their mean size). On those molecules ωB97M-V (7%) and CCSD(T) (5%) met our marks. The highest step of one atom's removal didn't predict the measured activation energies of eight whole etches of Si and SiO₂, and missed our mark. Three of those, all by halogens or their atoms, had a stage for which no path to a stable product was found, and the other five were off by 0.8 eV on average (about 80%). RPBE has no dispersion term, so can put a state that dispersion binds, as it does a large adsorbed molecule, far too high. The methods' agreement is therefore also counted without it. A value “on a cluster” is a hybrid's on the slab, corrected to the named method on a cluster that is cut from it, and so isn't independent of that hybrid's."], "members": [{"member": "H₂O", "note": "Its own record lists a doubt.", "r²SCAN+rVV10": 1.06, "CCSD(T) on a cluster": 1.38, "HSE06-D3(BJ)": 1.27, "rev-vdW-DF2": 1.09, "RPBE": 1.4, "ωB97M-V": 1.31}, {"member": "none", "note": "Its own record lists a doubt.", "r²SCAN+rVV10": 1.42, "CCSD(T) on a cluster": 1.82, "HSE06-D3(BJ)": 1.62, "rev-vdW-DF2": 1.41, "RPBE": 1.5, "ωB97M-V": 1.7}], "agreement": {"margin": 0.03, "all methods but CCSD(T) on a cluster and RPBE": {"on_each_member's_sign": {"agree": 2, "disagree": 0}, "on_each_pair's_order": {"agree": 1, "disagree": 0}}, "all methods": {"on_each_member's_sign": {"agree": 2, "disagree": 0}, "on_each_pair's_order": {"agree": 1, "disagree": 0}}, "HSE06-D3(BJ) against r²SCAN+rVV10": {"on_each_member's_sign": {"agree": 2, "disagree": 0}, "on_each_pair's_order": {"agree": 1, "disagree": 0}, "mean_difference": 0.205, "mean_absolute_difference_as_percent_of_the_mean_size": 16.5, "mean_absolute_difference_in_changes_between_members_as_percent_of_their_mean_size": 2.8}, "rev-vdW-DF2 against r²SCAN+rVV10": {"on_each_member's_sign": {"agree": 2, "disagree": 0}, "on_each_pair's_order": {"agree": 1, "disagree": 0}, "mean_difference": 0.01, "mean_absolute_difference_as_percent_of_the_mean_size": 1.6, "mean_absolute_difference_in_changes_between_members_as_percent_of_their_mean_size": 11.1}, "ωB97M-V against r²SCAN+rVV10": {"on_each_member's_sign": {"agree": 2, "disagree": 0}, "on_each_pair's_order": {"agree": 1, "disagree": 0}, "mean_difference": 0.265, "mean_absolute_difference_as_percent_of_the_mean_size": 21.4, "mean_absolute_difference_in_changes_between_members_as_percent_of_their_mean_size": 8.3}, "CCSD(T) on a cluster against r²SCAN+rVV10": {"on_each_member's_sign": {"agree": 2, "disagree": 0}, "on_each_pair's_order": {"agree": 1, "disagree": 0}, "mean_difference": 0.36, "mean_absolute_difference_as_percent_of_the_mean_size": 29.0, "mean_absolute_difference_in_changes_between_members_as_percent_of_their_mean_size": 22.2}, "RPBE against r²SCAN+rVV10": {"on_each_member's_sign": {"agree": 2, "disagree": 0}, "on_each_pair's_order": {"agree": 1, "disagree": 0}, "mean_difference": 0.21, "mean_absolute_difference_as_percent_of_the_mean_size": 16.9, "mean_absolute_difference_in_changes_between_members_as_percent_of_their_mean_size": 72.2}}}, {"quantity": "the saddle's energy from the gas, in eV"}, {"quantity": "the adsorption energy, in eV", "methods_and_checks": ["Plane-wave PAW DFT on slabs in the DFT code, with no zero-point terms. A learned potential proposed the structures, r²SCAN+rVV10 converged them, and any other method is a single point on those. Where 17 saddles from the same search were set against experiments, mostly for small molecules on silicon and metals, r²SCAN+rVV10's energy from the gas was off by 0.38 eV on average (70% of their mean size), and too low in 16. Against seven measured activation energies of eliminations from silanes, halodisilanes and germanes in the gas, r²SCAN+rVV10 with zero-point terms was off by 0.18 eV on average (8%), and missed our mark on the changes between like reactions (0.28 eV off, or about 100% of their mean size). On those molecules ωB97M-V (7%) and CCSD(T) (5%) met our marks. The highest step of one atom's removal didn't predict the measured activation energies of eight whole etches of Si and SiO₂, and missed our mark. Three of those, all by halogens or their atoms, had a stage for which no path to a stable product was found, and the other five were off by 0.8 eV on average (about 80%). RPBE has no dispersion term, so can put a state that dispersion binds, as it does a large adsorbed molecule, far too high. The methods' agreement is therefore also counted without it. A value “on a cluster” is a hybrid's on the slab, corrected to the named method on a cluster that is cut from it, and so isn't independent of that hybrid's."], "members": [{"member": "H₂O", "note": "Its own record lists a doubt.", "r²SCAN+rVV10": -0.85, "CCSD(T) on a cluster": -0.71, "HSE06-D3(BJ)": -0.73, "rev-vdW-DF2": -0.75, "RPBE": -0.22, "ωB97M-V": -0.78}, {"member": "none", "note": "Its own record lists a doubt.", "r²SCAN+rVV10": -0.3, "CCSD(T) on a cluster": -0.27, "HSE06-D3(BJ)": -0.24, "rev-vdW-DF2": -0.24, "RPBE": 0.02, "ωB97M-V": -0.28}], "agreement": {"margin": 0.03, "all methods but CCSD(T) on a cluster and RPBE": {"on_each_member's_sign": {"agree": 2, "disagree": 0}, "on_each_pair's_order": {"agree": 1, "disagree": 0}}, "all methods": {"on_each_member's_sign": {"agree": 1, "disagree": 0, "too_close_to_tell": 1}, "on_each_pair's_order": {"agree": 1, "disagree": 0}}, "HSE06-D3(BJ) against r²SCAN+rVV10": {"on_each_member's_sign": {"agree": 2, "disagree": 0}, "on_each_pair's_order": {"agree": 1, "disagree": 0}, "mean_difference": 0.09, "mean_absolute_difference_as_percent_of_the_mean_size": 15.7, "mean_absolute_difference_in_changes_between_members_as_percent_of_their_mean_size": 10.9}, "rev-vdW-DF2 against r²SCAN+rVV10": {"on_each_member's_sign": {"agree": 2, "disagree": 0}, "on_each_pair's_order": {"agree": 1, "disagree": 0}, "mean_difference": 0.08, "mean_absolute_difference_as_percent_of_the_mean_size": 13.9, "mean_absolute_difference_in_changes_between_members_as_percent_of_their_mean_size": 7.3}, "ωB97M-V against r²SCAN+rVV10": {"on_each_member's_sign": {"agree": 2, "disagree": 0}, "on_each_pair's_order": {"agree": 1, "disagree": 0}, "mean_difference": 0.045, "mean_absolute_difference_as_percent_of_the_mean_size": 7.8, "mean_absolute_difference_in_changes_between_members_as_percent_of_their_mean_size": 9.1}, "CCSD(T) on a cluster against r²SCAN+rVV10": {"on_each_member's_sign": {"agree": 2, "disagree": 0}, "on_each_pair's_order": {"agree": 1, "disagree": 0}, "mean_difference": 0.085, "mean_absolute_difference_as_percent_of_the_mean_size": 14.8, "mean_absolute_difference_in_changes_between_members_as_percent_of_their_mean_size": 20.0}, "RPBE against r²SCAN+rVV10": {"on_each_member's_sign": {"agree": 1, "disagree": 0, "too_close_to_tell": 1}, "on_each_pair's_order": {"agree": 1, "disagree": 0}, "mean_difference": 0.475, "mean_absolute_difference_as_percent_of_the_mean_size": 82.6, "mean_absolute_difference_in_changes_between_members_as_percent_of_their_mean_size": 56.4}}}, {"quantity": "the reaction energy, in eV", "methods_and_checks": ["Plane-wave PAW DFT on slabs in the DFT code, with no zero-point terms. A learned potential proposed the structures, r²SCAN+rVV10 converged them, and any other method is a single point on those. Where 17 saddles from the same search were set against experiments, mostly for small molecules on silicon and metals, r²SCAN+rVV10's energy from the gas was off by 0.38 eV on average (70% of their mean size), and too low in 16. Against seven measured activation energies of eliminations from silanes, halodisilanes and germanes in the gas, r²SCAN+rVV10 with zero-point terms was off by 0.18 eV on average (8%), and missed our mark on the changes between like reactions (0.28 eV off, or about 100% of their mean size). On those molecules ωB97M-V (7%) and CCSD(T) (5%) met our marks. The highest step of one atom's removal didn't predict the measured activation energies of eight whole etches of Si and SiO₂, and missed our mark. Three of those, all by halogens or their atoms, had a stage for which no path to a stable product was found, and the other five were off by 0.8 eV on average (about 80%). RPBE has no dispersion term, so can put a state that dispersion binds, as it does a large adsorbed molecule, far too high. The methods' agreement is therefore also counted without it. A value “on a cluster” is a hybrid's on the slab, corrected to the named method on a cluster that is cut from it, and so isn't independent of that hybrid's. A relay comes back unchanged, so it can't change this energy. Any differences here only show which forms of the surface and the product each case's search found."], "members": [{"member": "H₂O", "note": "Its own record lists a doubt.", "r²SCAN+rVV10": -1.12, "CCSD(T) on a cluster": -1.09, "HSE06-D3(BJ)": -0.89, "rev-vdW-DF2": -0.9, "RPBE": -0.52, "ωB97M-V": -1.13}, {"member": "none", "note": "Its own record lists a doubt.", "r²SCAN+rVV10": -1.12, "CCSD(T) on a cluster": -1.09, "HSE06-D3(BJ)": -0.89, "rev-vdW-DF2": -0.9, "RPBE": -0.52, "ωB97M-V": -1.13}], "agreement": {"margin": 0.03, "all methods but CCSD(T) on a cluster and RPBE": {"on_each_member's_sign": {"agree": 2, "disagree": 0}, "on_each_pair's_order": {"agree": 0, "disagree": 0, "too_close_to_tell": 1}}, "all methods": {"on_each_member's_sign": {"agree": 2, "disagree": 0}, "on_each_pair's_order": {"agree": 0, "disagree": 0, "too_close_to_tell": 1}}, "HSE06-D3(BJ) against r²SCAN+rVV10": {"on_each_member's_sign": {"agree": 2, "disagree": 0}, "on_each_pair's_order": {"agree": 0, "disagree": 0, "too_close_to_tell": 1}, "mean_difference": 0.23, "mean_absolute_difference_as_percent_of_the_mean_size": 20.5, "mean_absolute_difference_in_changes_between_members_as_percent_of_their_mean_size": null}, "rev-vdW-DF2 against r²SCAN+rVV10": {"on_each_member's_sign": {"agree": 2, "disagree": 0}, "on_each_pair's_order": {"agree": 0, "disagree": 0, "too_close_to_tell": 1}, "mean_difference": 0.22, "mean_absolute_difference_as_percent_of_the_mean_size": 19.6, "mean_absolute_difference_in_changes_between_members_as_percent_of_their_mean_size": null}, "ωB97M-V against r²SCAN+rVV10": {"on_each_member's_sign": {"agree": 2, "disagree": 0}, "on_each_pair's_order": {"agree": 0, "disagree": 0, "too_close_to_tell": 1}, "mean_difference": -0.01, "mean_absolute_difference_as_percent_of_the_mean_size": 0.9, "mean_absolute_difference_in_changes_between_members_as_percent_of_their_mean_size": null}, "CCSD(T) on a cluster against r²SCAN+rVV10": {"on_each_member's_sign": {"agree": 2, "disagree": 0}, "on_each_pair's_order": {"agree": 0, "disagree": 0, "too_close_to_tell": 1}, "mean_difference": 0.03, "mean_absolute_difference_as_percent_of_the_mean_size": 2.7, "mean_absolute_difference_in_changes_between_members_as_percent_of_their_mean_size": null}, "RPBE against r²SCAN+rVV10": {"on_each_member's_sign": {"agree": 2, "disagree": 0}, "on_each_pair's_order": {"agree": 0, "disagree": 0, "too_close_to_tell": 1}, "mean_difference": 0.6, "mean_absolute_difference_as_percent_of_the_mean_size": 53.6, "mean_absolute_difference_in_changes_between_members_as_percent_of_their_mean_size": null}}}]}